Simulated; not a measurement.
{"formula": "GeSi3", "space_group": "P-4m2", "property": "barrier to an atom's migration", "of": {"atom": "Si", "mechanism": "vacancy", "path": "the easiest"}, "method": {"name": "HSE06 in a supercell, on paths from nudged elastic bands in the learned potential PET-MAD", "program": "The DFT code, with UPET 0.3.1 and ASE 3.30 for the paths", "known_error": "In our tests on 21 barriers of charged defects in insulators, nearly all of them vacancies, HSE06 missed the measured one by 0.16 eV on average and was too low in 17, where r²SCAN missed by 0.13 eV; none of those defects was neutral."}, "notes": ["Those differ slightly, which adds to the error of any difference between the runs, and can by itself fail a check.", "The barrier is the least energy, above the lowest form of one isolated vacancy, at which the hops that were found join into an endless path. The energy to make the vacancy, its binding to other defects, and zero-point motion are left out.", "The potential's own values and the size corrections come from structures that the learned potential PET-MAD relaxed and DFT didn't. The potential was trained on r²SCAN.", "Each energy has its own size correction, for the strain between the defect and its periodic copies, which the potential finds in a cell of 320 atoms.", "HSE06 samples the supercell's whole zone with a mesh of 9 k-points.", "For such a defect a potential can be much farther from DFT than for a simple ion in a salt.", "An element's sites are numbered in the order in which the structure lists them.", "Fixed settings of the search for hops, unless a run says otherwise: BFGS relaxes the defect's forms to 0.015 eV/Å or for 150 steps, whichever comes first. A band starts with 5 to 9 images between its ends, and has springs of 1 eV/Å² and the improved tangent. FIRE moves it to 0.3 eV/Å or for 25 steps, and then, with its top image climbing and looser limits for the others, to 0.04 eV/Å or for 80 steps. A band that passes a resting place is split there. A top image that hasn't settled is then moved on its own, by BFGS. A hop is given up if its ends relax to other places, if over 0.12 eV/Å is left on its top image, or if an atom jumps over 2.2 Å between images. In a larger cell BFGS relaxes each form and saddle to 0.01 eV/Å or for 110 steps, with a saddle kept from moving along its band. Any band still running 120 minutes into the search is stopped, and so is any relaxation at 180 minutes.", "Fixed settings of DFT's correction of a hop: it takes up to 10 quasi-Newton steps, which start from the potential's force constants and move no atom over 0.2 Å. They end once the next is predicted to change the energy by under 0.02 eV, or 0.06 after the last that is allowed, and that change is added. A saddle whose first forces reach 0.15 eV/Å (rms) is also tested by a step off it, if any step is left. HSE06 takes its own such steps after the semilocal functional's, from that one's geometry and force constants wherever it has settled the cell."], "caution": "Some of these results are doubtful; see the notes after them.", "structure": {"cell": {"a": 3.885, "c": 5.493}, "sites": [["Ge", "1a", 0, 0, 0], ["Si", "1c", 0.5, 0.5, 0.5], ["Si", "2g", 0, 0.5, 0.2549]], "relaxed_in": "r²SCAN", "starting_structure": "an ordered model of a disordered alloy, made by putting other elements into a structure from the Materials Project or the Crystallography Open Database and relaxing it with the learned potential PET-OMat"}, "values": {"barrier_eV": 0.35, "path_crosses_the_crystal": "in the ab plane", "hops_calculated_in_DFT": [{"between": "Si2 and Si1", "length_Å": 2.36, "direction": "along ⟨201⟩", "saddle_above_the_lowest_form_eV": 0.35}], "energy_above_the_lowest_form_eV": {"Si2": 0.0, "Si1": 0.2}, "size_correction_in_the_barrier_eV": -0.03, "by_the_learned_potential_alone": {"barrier_eV": 0.27, "energies_along_the_limiting_hop_without_size_correction_eV": [0.0, 0.05, 0.11, 0.16, 0.25, 0.3, 0.31]}}, "ground_state": {"method": "r²SCAN", "program": "dft", "energy_above_hull_meV_per_atom": 8, "magnetic_order": "none"}, "notes_on_the_results": {"notes": ["The supercell has 64 atoms and repeats every 11.0 Å, with the crystal's lattice held. The supercell is neutral, but its vacancy may pass charge to the crystal's bands, and a real one may be charged. The lattice is r²SCAN's, and HSE06's own could give another barrier.", "As the potential relaxes it, without DFT, the vacancy is lowest at Si2. It is 0.27 eV higher at Si1.", "In the potential the limiting hop only rises, with no saddle, so its top is the vacancy at its upper end.", "For comparison, r²SCAN by the DFT code puts the limiting saddle 0.34 eV above the same form of the vacancy, with the same correction for the cell's size, where HSE06 has 0.35.", "The supercell's net moment is 0.2 μB with the vacancy at rest, and 0.2 at the saddle. Each was started from one pattern of spins, and other states of the spins or orbitals, which weren't searched, could shift the barrier.", "On the vacancy and the saddle as r²SCAN had relaxed them, HSE06 found forces of 0.06 and 0.04 eV/Å (rms), so small that the gain from relaxing was only estimated.", "HSE06's barrier was sought only for the easiest path. In the semilocal functional, the easiest path takes 0.34 eV, and joining hops into one network in all three directions takes 2.14 eV, by a calculation that rests partly on structures which only the potential relaxed.", "In the supercell the potential has 0.31 eV for the saddle that limits its own easiest path, and on the same structures, with no atom moved, a second potential, PET-OMat, has 0.29 eV.", "The search follows a limited number of forms and hops, and can miss a lower path. Of 12 candidate hops, 6 were followed to a saddle.", "The remaining notes are on the crystal's structure and ground state.", "At its size, the gap in r²SCAN is typically 20 to 40% too narrow, by our tests, and can be under half the real one."]}, "run_times": {"this_property": ["HSE06 single point (4 atoms, 108 k-points): 7 s on 16 vCPUs (AMD EPYC).", "HSE06 single point, 2 runs (63 atoms, 9 k-points, spin-polarised): 1.9 to 2.3 min each on 32 vCPUs (AMD EPYC).", "r²SCAN single point (4 atoms, 108 k-points): 4 s on 4 vCPUs (AMD EPYC).", "r²SCAN single point, 7 runs (63 atoms, 9 k-points, spin-polarised): 30 to 46 s each on 16 vCPUs (AMD EPYC), summing to 4.4 min.", "The learned potential PET-MAD, relaxations and nudged elastic bands for a vacancy's hops (63 atoms, at least 6 paths, minima and saddles relaxed again with 319 atoms): 4.0 min on 16 vCPUs (Intel Xeon).", "The learned potential PET-MAD, finite-difference Hessian to precondition DFT's steps, 3 runs (63 atoms): 46 to 58 s each on 4 vCPUs (AMD EPYC), summing to 2.5 min.", "HSE06 single point, 3 runs (63 atoms, 9 k-points, spin-polarised): 22 to 39 min each on 32 vCPUs (AMD EPYC), summing to 88 min.", "Together these used 52 vCPU-hours."]}}